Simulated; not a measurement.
{"material": "amorphous Hf₆₀Sc₃₀Al₁₀ oxynitride with 31% N", "nominal_atomic_percent": {"Al": 3.91, "Hf": 23.45, "N": 18.88, "O": 42.03, "Sc": 11.73}, "how_its_cells_were_made": "The learned potential PET-MAD-S 1.6 cooled 6 melts of about 100 atoms (starting temperature 4400 to 4500 K) at 98 to 300 K/ps, with its pressure corrected to DFT's, to 45% of their starting temperature, and then to 300 K in a few ps. VASP, in r²SCAN+rVV10 without spin, then relaxed each glass's atoms and volume at 0 K. Springs kept the hot anions from pairing. So fast a quench leaves more disorder than a real glass has, and the composition may really crystallise or unmix.", "cells": 6, "density": {"method": "The volume that VASP's r²SCAN+rVV10 gave after the learned potential's quench.", "known_error": "It was 4% from the measured density (root mean square) in 45 oxide glasses and dense films.", "g_per_cm3": 7.66}, "thermal_conductivity": {"method": "Calculated by the harmonic theory of Allen and Feldman, in r²SCAN+rVV10 without spin, by our plane-wave PAW DFT code. That relaxed each cell's atoms again at its volume, to 0.003 eV/Å, and found its force constants by perturbation theory, at 500 eV and Γ. They were interpolated to 4×4×4 wavevectors, with the long-ranged forces of the Born charges. A mode's diffusivity sums its couplings to the others by the heat flux, and we gave that sum's delta function a Gaussian's standard deviation of 1.1 to 1.2 meV, which is four spacings of the lower half of the modes. The modes have Bose–Einstein statistics, and the structure is frozen at every temperature. Anharmonicity, the long free paths of sound waves, any electrons' heat and a film's interfaces are left out.", "known_error": "It usually reads low, and it failed its check on films. For about 55 bulk oxide glasses at room temperature, it gave a median 0.8 of the measured value, and 0.65 to 1.1 for eight in ten. About a quarter of those were measured as diffusivities, which we multiplied by our own heat capacities. For 19 oxide and nitride films the median was 0.8 too, but that range was 0.5 to 1.6, and it predicted the changes between one laboratory's films no better than assuming none. In–Zn and In–Ga–Zn oxides read 0.45 to 0.75, and no oxide of Hf or Zr could be checked. Other temperatures are nearly unchecked, and the cold values can be much lower still, as Si₃N₄'s was at 100 K.", "numerical_tests": "In tests on three to fourteen oxide cells each, other k-points, a higher cutoff or HSE06 moved the value at 300 K by under 2%. Twice the atoms moved Al₂O₃'s by 2%, and SiO₂'s by −1 ± 8%. VASP's force constants, with our own sum, agreed within 3% in two cells.", "at_300_k_w_per_m_k": 0.822, "its_standard_error_over_the_cells": 0.02, "by_cell_at_300_k_w_per_m_k": {"1": 0.818, "2": 0.825, "3": 0.778, "4": 0.847, "5": 0.784, "6": 0.876}, "thermal_diffusivity_at_300_k_mm2_per_s": 0.332, "by_temperature_w_per_m_k": {"100 K": 0.389, "150 K": 0.548, "200 K": 0.669, "250 K": 0.758, "300 K": 0.822, "400 K": 0.902, "500 K": 0.947, "600 K": 0.974}}, "minimum_thermal_conductivity": {"method": "Cahill and Pohl's formula, for comparison, with the speeds of sound from Voigt's averages of VASP's r²SCAN+rVV10 elastic constants. For those a learned potential proposed how the ions follow a strain.", "known_error": "For about 75 oxides and nitrides, the value at 300 K was a median 1.0 times the measured one, and 0.7 to 1.6 for eight in ten. Such cells' Young's moduli average about a fifth under the measured ones, so the speeds are probably a tenth low.", "longitudinal_and_transverse_speeds_km_per_s": [5.24, 2.78], "at_300_k_w_per_m_k": 0.99, "at_high_temperature_w_per_m_k": 1.1}, "thermodynamics": {"method": "Our harmonic sums over the same r²SCAN+rVV10 modes of our DFT code, at constant volume.", "known_error": "They weren't checked against measurements. They leave out anharmonicity, expansion, the glass transition and the configurational entropy.", "heat_capacity_j_per_g_k": {"100 K": 0.13, "150 K": 0.198, "200 K": 0.252, "250 K": 0.293, "300 K": 0.323, "400 K": 0.362, "500 K": 0.384, "600 K": 0.397}, "vibrational_entropy_at_300_k_j_per_k_and_mole_of_atoms": 19.3, "zero_point_energy_mev_per_atom": 70.0}, "vibrations": {"method": "Our sums over the same harmonic r²SCAN+rVV10 modes and Allen–Feldman diffusivities of our DFT code, with the cells pooled. A participation ratio is 1 where all atoms share a mode's energy equally.", "known_error": "They weren't checked against measurements. In four cells of various glasses, VASP's wavenumbers agreed within about 5 cm⁻¹ (root mean square). So small a cell describes the lowest band poorly, and overstates a localised mode's participation ratio.", "columns": ["per cent of the modes", "their mean diffusivity in mm²/s", "per cent of the conductivity at 300 K", "their mean participation ratio at Γ", "per cent of the infrared intensity at Γ, by the Born charges of every cell"], "by_wavenumber_per_cm": {"0 to 50": [1.4, 0.938, 5.4, 0.19, 0.1], "50 to 100": [7.3, 0.48, 14.0, 0.21, 0.7], "100 to 150": [9.7, 0.364, 13.8, 0.24, 1.6], "150 to 200": [8.6, 0.333, 10.8, 0.32, 2.7], "200 to 250": [7.4, 0.302, 8.1, 0.35, 5.7], "250 to 300": [7.3, 0.288, 7.4, 0.33, 8.1], "300 to 350": [7.3, 0.301, 7.3, 0.35, 11.8], "350 to 400": [7.4, 0.307, 7.0, 0.36, 12.5], "400 to 450": [7.4, 0.302, 6.5, 0.35, 12.8], "450 to 500": [6.8, 0.286, 5.2, 0.33, 11.2], "500 to 550": [6.1, 0.271, 4.0, 0.3, 9.3], "550 to 600": [5.6, 0.267, 3.3, 0.27, 8.1], "600 to 650": [4.4, 0.268, 2.3, 0.27, 4.6], "650 to 700": [3.8, 0.287, 1.9, 0.25, 3.8], "700 to 750": [3.8, 0.243, 1.5, 0.21, 2.1], "750 to 800": [2.9, 0.199, 0.8, 0.15, 2.3], "800 to 850": [1.8, 0.154, 0.3, 0.08, 1.3], "850 to 900": [0.9, 0.078, 0.1, 0.04, 0.9], "900 to 950": [0.2, 0.028, 0.0, 0.03, 0.3]}}, "dielectric_response": {"method": "Perturbation theory in r²SCAN+rVV10 by our DFT code, on a shifted 2×2×2 mesh, with the ions' part from the harmonic modes at Γ. One soft mode can dominate that part in a cell, so these are medians over every cell.", "known_error": "These weren't themselves checked against measurements. In 356 oxide cells both constants were a median 2% above those of a method in VASP, whose static constant erred by about 25% against measured oxides. That one was 1.6 to 1.8 times too high for five of nine films with much La or Zr, and only 0.4 to 0.6 of the four highest measured constants, those of Nb₂O₅, SrTa₂O₆, LaLuO₃ and a bismuth borate.", "electronic_dielectric_constant": 5.1, "static_dielectric_constant": 21.7, "mean_born_charges_e": {"Al": 2.92, "Hf": 4.76, "N": -3.1, "O": -2.57, "Sc": 3.76}}, "notes_on_the_results": {"remarks": ["3 of the 6 melts showed Bragg peaks at first, and ended amorphous only when cooled again, faster."]}, "run_times": ["r²SCAN+rVV10 relaxation, perturbation theory with a field and Allen–Feldman sums in our DFT code, 6 runs (97 to 102 atoms): 744 to 890 s each on 16 vCPUs (AMD EPYC)."]}